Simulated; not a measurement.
{"material": "amorphous Zr₀.₈La₀.₂O₁.₉ on monolayer WSe₂", "family": "amorphous insulators on monolayer channels", "design": {"channel": "WSe2", "host": "Zr", "guest": "La", "share": 0.2, "nitrogen": 0}, "what": "one cell of amorphous Zr₀.₈La₀.₂O₁.₉", "formula": "La6Zr24O57", "method": "Quenched from the melt with the learned potential PET-MAD, which also gave the vibrations, and relaxed with its cell in r²SCAN (our DFT code). The gap with vibrations is from one snapshot, so its difference from the gap at rest is noisy. A gap is at Γ. It passes over one filled level for every 20 anions, and up to as many empty ones that are spread over fewer than ten atoms. The optical permittivity is from r²SCAN in VASP.", "check_against_measurements": {"summary": "This method failed its check, against 20 barriers for holes by photoemission on MoS₂ and WS₂ of one or more layers. A change of insulator was 1.31 eV off (root mean square), where 0.5 was allowed and predicting no change gives 1.28. The values were 1.0 eV off, and the worst, one each of TiO₂ and ZnO, 2.5 eV. Three changes of channel on silica were 0.95 eV off, against 0.57. Six conduction edges by internal photoemission were from 0.4 eV too low to 1.4 eV too high. These figures are from before hydrogen was tethered to the anions in the melt. The channel's gap, which the barrier for electrons subtracts, is unchecked, as are the density, the permittivity and the bonds.", "properties": {}}, "caveats": ["By our own rule, a cell is partly crystallised if its cations' strongest Bragg peak is over half a perfect crystal's. Glassy ones have 0.15 to 0.4 of it, and some lie between.", "The hybrid's gaps of these glasses can miss those of real films by about 2 eV either way. Silica's is 9.9 eV against a measured 8.9 (Afanas'ev and Stesmans, 2000)."], "quench_ps": 14.1, "partly_crystallised": true, "density_g_cm3": 5.496, "optical_permittivity_zz": 4.438, "gap_ev": {"r2scan": 4.323, "hse06": 5.402, "dielectric_dependent_pbe0": 5.937, "dielectric_dependent_pbe0_with_vibrations": 5.764}, "cations": {"La": {"anions_around": 8.5, "median_bond_angstrom": 2.535}, "Zr": {"anions_around": 6.333, "median_bond_angstrom": 2.116}}, "largest_force_left_ev_angstrom": 0.05, "structure_from_learned_potential": {"lattice_angstrom": [[10.594, 0.0, 0.0], [0.0, 10.594, 0.0], [0.0, 0.0, 10.594]], "sites_fractional": [["Zr", 0.614, 0.3882, 0.6241], ["O", 0.6445, 0.4411, 0.234], ["Zr", 0.8188, 0.0949, 0.0484], ["Zr", 0.5272, 0.7402, 0.555], ["O", 0.7955, 0.2576, 0.6343], ["La", 0.491, 0.1004, 0.5171], ["Zr", 0.5096, 0.6746, 0.1361], ["O", 0.0419, 0.0679, 0.2293], ["O", 0.3331, 0.3351, 0.2604], ["La", 0.9973, 0.3479, 0.9351], ["Zr", 0.6451, 0.8307, 0.8399], ["O", 0.1578, 0.9067, 0.7122], ["Zr", 0.1443, 0.0437, 0.0581], ["O", 0.1617, 0.2501, 0.0893], ["O", 0.0753, 0.8695, 0.9489], ["O", 0.7792, 0.974, 0.8656], ["O", 0.5479, 0.5457, 0.5217], ["O", 0.8289, 0.505, 0.9955], ["O", 0.6739, 0.7156, 0.6934], ["Zr", 0.4612, 0.0399, 0.082], ["O", 0.5383, 0.8992, 0.185], ["La", 0.6233, 0.3824, 0.9896], ["O", 0.832, 0.2633, 0.3993], ["O", 0.4861, 0.8518, 0.7088], ["O", 0.8675, 0.9279, 0.3969], ["Zr", 0.1538, 0.0812, 0.6024], ["Zr", 0.1845, 0.7093, 0.029], ["O", 0.9874, 0.1052, 0.9634], ["O", 0.0359, 0.164, 0.4739], ["O", 0.5766, 0.298, 0.4515], ["O", 0.3117, 0.0647, 0.2033], ["Zr", 0.9698, 0.8869, 0.7922], ["O", 0.2747, 0.7366, 0.8642], ["O", 0.1607, 0.2447, 0.7311], ["Zr", 0.1751, 0.2086, 0.3072], ["Zr", 0.6792, 0.8846, 0.3193], ["O", 0.6957, 0.0217, 0.6014], ["Zr", 0.9867, 0.8825, 0.2538], ["O", 0.8222, 0.9144, 0.1459], ["O", 0.9764, 0.7369, 0.6699], ["O", 0.559, 0.2169, 0.7345], ["O", 0.1312, 0.561, 0.4957], ["O", 0.4061, 0.3819, 0.6454], ["O", 0.883, 0.5323, 0.3436], ["O", 0.0671, 0.754, 0.3773], ["Zr", 0.3351, 0.9051, 0.8124], ["La", 0.9718, 0.3841, 0.5368], ["O", 0.3416, 0.0745, 0.6903], ["Zr", 0.7017, 0.5665, 0.3766], ["O", 0.6021, 0.1645, 0.1062], ["O", 0.4524, 0.513, 0.063], ["O", 0.2783, 0.1783, 0.4661], ["O", 0.6682, 0.4706, 0.7905], ["O", 0.3895, 0.3056, 0.9477], ["O", 0.6941, 0.745, 0.4494], ["O", 0.4754, 0.6576, 0.3215], ["Zr", 0.2888, 0.4072, 0.0901], ["O", 0.1854, 0.9314, 0.4768], ["O", 0.7067, 0.6963, 0.2154], ["La", 0.3203, 0.8435, 0.3143], ["O", 0.8459, 0.7429, 0.8759], ["O", 0.6306, 0.7074, 0.9816], ["O", 0.3006, 0.0427, 0.9486], ["Zr", 0.3461, 0.2553, 0.7704], ["O", 0.8329, 0.2452, 0.1494], ["O", 0.9497, 0.0393, 0.668], ["O", 0.7773, 0.2323, 0.9105], ["O", 0.9595, 0.4625, 0.752], ["Zr", 0.821, 0.6765, 0.058], ["Zr", 0.1394, 0.7548, 0.5593], ["O", 0.5073, 0.8965, 0.4362], ["O", 0.1521, 0.5106, 0.9912], ["Zr", 0.0637, 0.5715, 0.3055], ["Zr", 0.8458, 0.0936, 0.4909], ["Zr", 0.6893, 0.2607, 0.2836], ["O", 0.329, 0.714, 0.5337], ["La", 0.3502, 0.4761, 0.4343], ["O", 0.2312, 0.5844, 0.2105], ["O", 0.0982, 0.3788, 0.3342], ["O", 0.9912, 0.6939, 0.1465], ["O", 0.3572, 0.773, 0.0918], ["Zr", 0.7296, 0.133, 0.7531], ["O", 0.5156, 0.9528, 0.9185], ["O", 0.1575, 0.8704, 0.1624], ["O", 0.6739, 0.0756, 0.3537], ["Zr", 0.8201, 0.586, 0.7431], ["O", 0.777, 0.5043, 0.565]]}, "structure_after_r2scan": {"lattice_angstrom": [[10.528, -0.007, -0.022], [-0.007, 10.474, 0.037], [-0.022, 0.037, 10.782]], "sites_fractional": [["Zr", 0.6173, 0.3887, 0.6228], ["O", 0.6408, 0.4407, 0.239], ["Zr", 0.8093, 0.0934, 0.0461], ["Zr", 0.5281, 0.7413, 0.556], ["O", 0.7964, 0.2572, 0.6317], ["La", 0.4872, 0.0999, 0.518], ["Zr", 0.5102, 0.6754, 0.138], ["O", 0.0484, 0.0677, 0.2344], ["O", 0.335, 0.3343, 0.2565], ["La", 0.992, 0.35, 0.9381], ["Zr", 0.6435, 0.8258, 0.8396], ["O", 0.1567, 0.9038, 0.7123], ["Zr", 0.1418, 0.0481, 0.0598], ["O", 0.1613, 0.2506, 0.089], ["O", 0.0719, 0.8688, 0.9466], ["O", 0.7787, 0.9708, 0.8628], ["O", 0.5519, 0.5473, 0.5202], ["O", 0.8275, 0.4985, 0.0112], ["O", 0.6771, 0.7207, 0.6892], ["Zr", 0.4589, 0.034, 0.082], ["O", 0.5397, 0.8966, 0.187], ["La", 0.6187, 0.3858, 0.9805], ["O", 0.8299, 0.2662, 0.399], ["O", 0.482, 0.8451, 0.7125], ["O", 0.8683, 0.928, 0.3954], ["Zr", 0.1516, 0.0813, 0.6055], ["Zr", 0.1841, 0.7109, 0.0302], ["O", 0.9829, 0.107, 0.9687], ["O", 0.0345, 0.1608, 0.4742], ["O", 0.5734, 0.2985, 0.4537], ["O", 0.3143, 0.0644, 0.2062], ["Zr", 0.9687, 0.8836, 0.792], ["O", 0.2728, 0.735, 0.8675], ["O", 0.1592, 0.248, 0.7234], ["Zr", 0.1798, 0.2074, 0.3093], ["Zr", 0.6793, 0.884, 0.32], ["O", 0.6943, 0.0196, 0.6024], ["Zr", 0.9866, 0.8837, 0.2536], ["O", 0.8211, 0.9172, 0.1469], ["O", 0.9755, 0.7348, 0.6669], ["O", 0.559, 0.2179, 0.7319], ["O", 0.13, 0.561, 0.4959], ["O", 0.4082, 0.3891, 0.6461], ["O", 0.8859, 0.5345, 0.3448], ["O", 0.0803, 0.7596, 0.3753], ["Zr", 0.3341, 0.9049, 0.8156], ["La", 0.9794, 0.3819, 0.5389], ["O", 0.3404, 0.0755, 0.6941], ["Zr", 0.7031, 0.5655, 0.3753], ["O", 0.6001, 0.1613, 0.104], ["O", 0.4514, 0.5142, 0.0624], ["O", 0.2788, 0.1902, 0.4702], ["O", 0.6734, 0.4736, 0.7855], ["O", 0.3847, 0.3103, 0.9418], ["O", 0.6951, 0.7444, 0.4478], ["O", 0.4731, 0.656, 0.3191], ["Zr", 0.2875, 0.4089, 0.0893], ["O", 0.1971, 0.9352, 0.4828], ["O", 0.7077, 0.6959, 0.2153], ["La", 0.3181, 0.8406, 0.3133], ["O", 0.846, 0.7359, 0.8742], ["O", 0.6307, 0.7046, 0.9834], ["O", 0.2983, 0.04, 0.9528], ["Zr", 0.346, 0.2606, 0.7666], ["O", 0.8311, 0.2393, 0.1508], ["O", 0.9486, 0.0391, 0.6695], ["O", 0.7712, 0.2312, 0.9085], ["O", 0.959, 0.4601, 0.7536], ["Zr", 0.8211, 0.6749, 0.0579], ["Zr", 0.1441, 0.7549, 0.5591], ["O", 0.5065, 0.8958, 0.436], ["O", 0.1476, 0.512, 0.9943], ["Zr", 0.0659, 0.5728, 0.3069], ["Zr", 0.8424, 0.0943, 0.4905], ["Zr", 0.6894, 0.2597, 0.2814], ["O", 0.3311, 0.7096, 0.5342], ["La", 0.3544, 0.4694, 0.4342], ["O", 0.2299, 0.5868, 0.2061], ["O", 0.103, 0.3799, 0.3357], ["O", 0.9886, 0.6953, 0.1511], ["O", 0.3594, 0.7782, 0.0903], ["Zr", 0.7308, 0.132, 0.7502], ["O", 0.5163, 0.9505, 0.9188], ["O", 0.1554, 0.8714, 0.1576], ["O", 0.6723, 0.0762, 0.358], ["Zr", 0.8272, 0.5913, 0.7293], ["O", 0.7815, 0.5048, 0.5615]]}, "run_times": ["r²SCAN and HSE06 on the channel in our DFT code, 2 runs (3 to 12 atoms): 24 to 45 s each on 16 vCPUs (AMD EPYC, Intel Xeon).", "melt, quench and vibrations of the glass with PET-MAD, 6 runs (87 atoms): 1,608 to 2,473 s each on 4 vCPUs (AMD EPYC).", "r²SCAN relaxation of the glass in our DFT code, 6 runs (87 atoms): 138 to 310 s each on 16 vCPUs (AMD EPYC, Intel Xeon).", "levels of the glass in our DFT code, once with HSE06 and twice with dielectric-dependent PBE0, 6 runs (87 atoms): 218 to 367 s each on 16 vCPUs (AMD EPYC, Intel Xeon).", "melt and quench of the film with PET-MAD, 16 runs (128 atoms): 1,091 to 3,009 s each on 4 vCPUs (AMD EPYC, Intel Xeon).", "relaxation of the sheet on the film with PET-MAD and D3, 16 runs (164 atoms): 235 to 775 s each on 4 vCPUs (AMD EPYC, Intel Xeon).", "r²SCAN+rVV10 relaxation of the stack in our DFT code, 16 runs (164 atoms): 88 to 210 s each on 16 vCPUs (AMD EPYC, Intel Xeon)."]}